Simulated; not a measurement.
{"formula": "La2Pd3AlSi4", "space_group": "P-4m2", "property": "electric field gradients and quadrupole couplings", "method": {"name": "r²SCAN", "program": "our DFT code", "known_error": "In our tests on 74 crystals, 83 quadrupole couplings of various elements lay typically 10% from the measured ones, and within 25% four times in five, though small ones can be far off."}, "notes": ["The gradients are for atoms at rest. Vzz is the tensor's principal value of largest size. A coupling is the size of eQVzz/h, for the isotope's tabulated quadrupole moment Q (Stone, IAEA, INDC(NDS)-0833, 2021). A site's number counts its element's sites in the structure's order."], "caution": "Some of these results are doubtful; see the notes after them.", "structure": {"cell": {"a": 4.23, "c": 10.333}, "sites": [["La", "2g", 0, 0.5, 0.2573], ["Pd", "1a", 0, 0, 0], ["Pd", "2g", 0, 0.5, 0.6186], ["Al", "1b", 0.5, 0.5, 0], ["Si", "1c", 0.5, 0.5, 0.5], ["Si", "1d", 0, 0, 0.5], ["Si", "2g", 0, 0.5, 0.859]], "relaxed_in": "r²SCAN", "starting_structure": "a calculated one from the Alexandria database"}, "values": {"sites": {"La": {"Vzz_1e21_V_per_m2": 5.87, "asymmetry": 0.47, "isotope": "139La", "quadrupole_coupling_size_MHz": 29.2, "highest_NQR_line_MHz": 6.13}, "Pd1": {"Vzz_1e21_V_per_m2": -5.21, "asymmetry": 0.0, "isotope": "105Pd", "quadrupole_coupling_size_MHz": 83.2, "highest_NQR_line_MHz": 25.0}, "Pd2": {"Vzz_1e21_V_per_m2": -1.61, "asymmetry": 0.48, "isotope": "105Pd", "quadrupole_coupling_size_MHz": 25.8, "highest_NQR_line_MHz": 7.41}, "Al": {"Vzz_1e21_V_per_m2": -1.6, "asymmetry": 0.0, "Vzz_axis": "along c", "isotope": "27Al", "quadrupole_coupling_size_MHz": 5.66, "highest_NQR_line_MHz": 1.7}, "Si1": {"Vzz_1e21_V_per_m2": -3.94, "asymmetry": 0.0}, "Si2": {"Vzz_1e21_V_per_m2": -4.06, "asymmetry": 0.0}, "Si3": {"Vzz_1e21_V_per_m2": -0.52, "asymmetry": 0.07}}}, "ground_state": {"method": "r²SCAN", "program": "our DFT code", "energy_above_hull_meV_per_atom": 36, "magnetic_order": "none"}, "notes_on_the_results": {"notes": ["By Löwdin's projections, Al's p orbital along the axis of Vzz holds 0.76 electrons, and the two across it 0.71 each on average. These counts move charge from anions to cations, so they compare only between sites with like neighbours, and to about 0.03 electron. In our tests an imbalance of under 0.2 electron followed the gradient poorly.", "The gradient at Pd1 and Pd2 is what is left of large parts that cancel. In our repeats of gradients over 0.3 × 10²¹ V/m² that passed our other checks, our DFT code's and VASP's sizes differed by over a quarter at 3 of 36 sites of Pd and 12 of 55 of Pt.", "At La, Pd1, Pd2, Si1, Si2 and Si3, a coarser mesh of k-points may change the gradient by up to a quarter, or by 0.04 × 10²¹ V/m² where it is small."]}, "run_times": {"this_property": ["Our DFT code, r²SCAN single point with electric field gradients (10 atoms, 2,250 k-points): 21 s on 16 vCPUs (AMD EPYC).", "Our DFT code, r²SCAN single point with electric field gradients (10 atoms, 968 k-points): 21 s on 4 vCPUs (AMD EPYC).", "Our DFT code, r²SCAN single point (10 atoms, 486 k-points): 36 s on 4 vCPUs (AMD EPYC).", "Together these used 9.4 vCPU-minutes."]}}